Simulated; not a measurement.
{"material": "amorphous Ta₈₉Sc₁₁ oxide", "nominal_atomic_percent": {"O": 70.5, "Sc": 3.24, "Ta": 26.25}, "how_its_cells_were_made": "The learned potential PET-MAD-S 1.6 cooled 6 melts of about 102 atoms (starting temperature 4100 to 4400 K) at 91 to 97 K/ps, with its pressure corrected to DFT's, to 45% of their starting temperature, and then to 300 K in a few ps. VASP, in r²SCAN+rVV10 without spin, then relaxed each glass's atoms and volume at 0 K. Springs kept the hot anions from pairing. So fast a quench leaves more disorder than a real glass has, and the composition may really crystallise or unmix.", "cell": "Number 1 of 6. One cell's values scatter about the glass's.", "atoms_in_the_cell": {"O": 72, "Sc": 3, "Ta": 27}, "structure": {"method": "A learned potential's quench, last relaxed in r²SCAN+rVV10 by our DFT code.", "cubic_cell_side_angstrom": 11.079, "positions_angstrom": {"O": [[0.55, 7.15, 6.06], [1.13, 7.58, 1.17], [1.74, 2.89, 1.17], [6.94, 9.34, 6.24], [2.25, 6.59, 3.61], [5.69, 7.26, 5.03], [1.19, 6.32, 8.26], [7.22, 0.79, 5.72], [2.8, 8.4, 5.6], [2.56, 1.93, 3.44], [5.93, 6.81, 7.68], [9.12, 0.46, 3.95], [7.63, 1.93, 8.13], [8.57, 3.19, 5.81], [0.34, 1.12, 2.16], [9.11, 1.28, 1.3], [6.37, 0.16, 3.59], [8.29, 7.45, 1.26], [10.81, 5.52, 0.03], [6.36, 11.03, 9.45], [5.7, 3.31, 6.5], [1.45, 0.2, 0.17], [6.36, 2.14, 10.94], [8.72, 7.74, 7.58], [6.75, 4.48, 8.89], [8.08, 8.91, 10.01], [3.91, 10.67, 9.98], [4.0, 3.68, 1.89], [3.65, 2.17, 5.84], [2.74, 5.64, 0.8], [6.24, 10.19, 0.81], [8.71, 3.89, 10.65], [2.16, 10.51, 2.6], [4.34, 0.27, 1.68], [3.5, 8.69, 7.88], [10.35, 5.42, 5.06], [6.94, 5.08, 3.89], [1.74, 8.41, 9.57], [4.2, 4.6, 8.17], [3.67, 1.89, 11.04], [6.6, 4.33, 1.61], [3.06, 6.05, 6.38], [10.32, 4.31, 8.23], [8.36, 6.91, 4.73], [0.23, 9.11, 7.68], [5.2, 0.44, 7.0], [7.05, 9.05, 3.49], [5.54, 2.57, 3.96], [0.67, 8.89, 4.1], [9.38, 9.14, 5.03], [4.28, 4.79, 4.77], [1.65, 0.15, 5.47], [10.16, 10.61, 9.84], [3.52, 8.5, 0.67], [10.38, 7.85, 10.17], [1.79, 3.68, 6.27], [8.69, 10.41, 7.73], [6.63, 6.21, 10.68], [5.8, 8.09, 1.75], [4.67, 6.18, 2.85], [4.21, 10.74, 4.41], [3.49, 6.63, 9.69], [3.81, 8.59, 3.28], [0.03, 2.37, 4.49], [10.23, 9.66, 1.24], [10.8, 2.15, 10.46], [10.3, 7.04, 2.83], [4.85, 4.4, 10.56], [7.74, 5.38, 6.5], [5.43, 8.13, 9.82], [1.62, 4.22, 9.95], [9.12, 3.6, 3.16]], "Sc": [[6.78, 7.02, 3.19], [0.41, 5.16, 6.79], [1.38, 6.45, 10.3]], "Ta": [[2.87, 7.17, 1.87], [6.85, 3.96, 10.89], [8.64, 4.69, 4.68], [2.27, 9.82, 4.31], [5.19, 6.01, 9.28], [3.03, 3.77, 0.12], [10.4, 7.57, 4.6], [5.28, 1.07, 5.16], [5.33, 9.86, 2.63], [7.32, 3.61, 7.28], [2.39, 1.08, 1.53], [9.86, 1.84, 3.0], [1.76, 1.99, 5.05], [10.56, 3.98, 10.05], [5.28, 4.21, 3.06], [7.88, 10.28, 4.72], [1.74, 7.97, 7.48], [3.57, 8.83, 9.79], [10.6, 0.46, 0.31], [7.0, 0.2, 7.73], [10.23, 7.86, 1.01], [3.75, 4.1, 6.48], [6.87, 8.14, 0.08], [7.25, 7.37, 6.47], [5.25, 0.56, 10.93], [3.79, 6.84, 4.76], [9.68, 9.1, 8.74]]}}, "density": {"method": "The volume that VASP's r²SCAN+rVV10 gave after the learned potential's quench.", "known_error": "It was 4% from the measured density (root mean square) in 45 oxide glasses and dense films.", "g_per_cm3": 7.54}, "thermal_conductivity": {"method": "Calculated by the harmonic theory of Allen and Feldman, in r²SCAN+rVV10 without spin, by our plane-wave PAW DFT code. That relaxed the cell's atoms again at its volume, to 0.003 eV/Å, and found its force constants by perturbation theory, at 500 eV and Γ. They were interpolated to 4×4×4 wavevectors, with the long-ranged forces of the Born charges. A mode's diffusivity sums its couplings to the others by the heat flux, and we gave that sum's delta function a Gaussian's standard deviation of 1.1 meV, which is four spacings of the lower half of the modes. The modes have Bose–Einstein statistics, and the structure is frozen at every temperature. Anharmonicity, the long free paths of sound waves, any electrons' heat and a film's interfaces are left out.", "known_error": "It usually reads low, and it failed its check on films. For about 55 bulk oxide glasses at room temperature, it gave a median 0.8 of the measured value, and 0.65 to 1.1 for eight in ten. About a quarter of those were measured as diffusivities, which we multiplied by our own heat capacities. For 19 oxide and nitride films the median was 0.8 too, but that range was 0.5 to 1.6, and it predicted the changes between one laboratory's films no better than assuming none. In–Zn and In–Ga–Zn oxides read 0.45 to 0.75, and no oxide of Hf or Zr could be checked. Other temperatures are nearly unchecked, and the cold values can be much lower still, as Si₃N₄'s was at 100 K.", "at_300_k_w_per_m_k": 0.718, "along_x_y_and_z_at_300_k_w_per_m_k": [0.718, 0.711, 0.724], "by_temperature_w_per_m_k": {"100 K": 0.355, "150 K": 0.491, "200 K": 0.59, "250 K": 0.664, "300 K": 0.718, "400 K": 0.789, "500 K": 0.83, "600 K": 0.856}}, "dielectric_response": {"method": "Perturbation theory in r²SCAN+rVV10 by our DFT code, on a shifted 2×2×2 mesh, with the ions' part from the harmonic modes at Γ. One soft mode can dominate that part in a cell.", "known_error": "These weren't themselves checked against measurements. In 356 oxide cells both constants were a median 2% above those of a method in VASP, whose static constant erred by about 25% against measured oxides. That one was 1.6 to 1.8 times too high for five of nine films with much La or Zr, and only 0.4 to 0.6 of the four highest measured constants, those of Nb₂O₅, SrTa₂O₆, LaLuO₃ and a bismuth borate.", "electronic_dielectric_constant": 4.46, "static_dielectric_constant": 20.2, "mean_born_charges_e": {"O": -2.52, "Sc": 3.96, "Ta": 6.28}}, "run_times": ["r²SCAN+rVV10 relaxation, perturbation theory with a field and Allen–Feldman sums in our DFT code (102 atoms): 641 s on 16 vCPUs (AMD EPYC)."]}